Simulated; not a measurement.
{"formula": "CdIn2Te4", "space_group": "I-4", "property": "phonon spectrum", "method": {"name": "harmonic phonons by finite displacements in r²SCAN+rVV10", "program": "The DFT code for the forces and phonopy 4.13 for the interpolation, with our own scripts for the force constants and sums", "known_error": "In our tests of r²SCAN on insulators without moments, the highest optical frequency at Γ, without any longitudinal shift, was typically 1.3% from the measured one (91 crystals) and the entropy at 298 K 1.2% (62), with nine in ten within about 6 and 4%, but one soft polar mode was 30% too low."}, "notes": ["The force constants are from frozen waves at 4 distinct wavevectors, on a superlattice that is at least 12 Å across.", "The LO–TO splitting is from Born charges and ε∞ found by perturbation theory with r²SCAN.", "The optical frequencies at Γ are without the shift of the longitudinal modes.", "The sums over the modes are given whether or not the crystal survives to each temperature, and leave out anharmonicity and thermal expansion.", "An instability between the calculated wavevectors could be missed, as could a weak one to a uniform strain.", "The Debye temperature is that of a Debye spectrum with the same mean frequency, and can lie far from the usual one, which rests on the sound waves.", "The dispersion's lines are in the reciprocal axes of the conventional cell, and run from Γ up to the wave that doubles the primitive cell. A point with * is interpolated, which is least sure for the lowest branches, and can make a real mode imaginary. At ζ = 0 the longitudinal modes have their shift for that direction.", "Wavevectors q are in the reciprocal axes of the conventional cell.", "The values leave out spin–orbit coupling.", "The remaining notes are on the crystal's structure and ground state.", "The gap in r²SCAN+rVV10 is typically 20 to 30% too narrow, by our tests.", "With spin–orbit coupling a gap in r²SCAN+rVV10 is usually too narrow, so it needn't be nearer the real one than the gap without."], "structure": {"cell": {"a": 6.292, "c": 12.475}, "sites": [["Cd", "2a", 0, 0, 0], ["In", "2b", 0, 0, 0.5], ["In", "2c", 0, 0.5, 0.25], ["Te", "8g", 0.2236, 0.2721, 0.6376]], "relaxed_in": "r²SCAN+rVV10", "starting_structure": "a measured one from the Crystallography Open Database"}, "values": {"has_imaginary_modes": false, "highest_frequency_cm-1": 185, "optical_frequencies_at_gamma_cm-1": [46, 46, 54, 60, 60, 75, 98, 124, 133, 134, 134, 147, 150, 161, 161, 168, 168, 177], "highest_longitudinal_frequency_at_gamma_cm-1": 185, "frequencies_at_zone_boundary_cm-1": {"q = (1/2, 1/2, 0)": [24, 31, 35, 38, 38, 45, 56, 63, 81, 111, 121, 126, 133, 138, 151, 151, 161, 167, 168, 172, 181], "q = (1/2, 0, 1/2)": [31, 40, 42, 48, 50, 52, 58, 62, 70, 102, 110, 124, 140, 141, 143, 148, 166, 169, 172, 173, 177], "q = (0, 0, 1)": [36, 36, 39, 39, 41, 54, 54, 58, 61, 97, 119, 134, 134, 135, 152, 158, 161, 161, 174, 174, 184]}, "dispersion_cm-1": {"(ζ, 0, 0)": {"ζ = 0": [0, 0, 0, 46, 47, 54, 60, 61, 75, 98, 124, 133, 134, 138, 147, 151, 161, 166, 168, 177, 181], "ζ = 1/4*": [22, 25, 32, 45, 51, 51, 57, 59, 74, 98, 120, 129, 137, 141, 146, 147, 164, 168, 170, 175, 179], "ζ = 1/2*": [33, 36, 40, 44, 55, 56, 57, 60, 70, 102, 111, 123, 140, 142, 143, 149, 166, 169, 171, 173, 178], "ζ = 3/4*": [36, 38, 40, 44, 47, 52, 56, 60, 64, 100, 116, 124, 137, 141, 149, 153, 163, 166, 173, 175, 179], "ζ = 1": [36, 36, 39, 39, 41, 54, 54, 58, 61, 97, 119, 134, 134, 135, 152, 158, 161, 161, 174, 174, 184]}, "(ζ, ζ, 0)": {"ζ = 0": [0, 0, 0, 46, 47, 54, 60, 61, 75, 98, 124, 133, 134, 138, 147, 151, 161, 166, 168, 177, 181], "ζ = 1/8*": [13, 19, 26, 46, 48, 53, 58, 59, 75, 98, 122, 130, 136, 141, 147, 149, 161, 167, 169, 176, 180], "ζ = 1/4*": [23, 35, 40, 43, 46, 50, 54, 58, 76, 100, 120, 126, 137, 143, 146, 147, 162, 168, 171, 174, 178], "ζ = 3/8*": [27, 35, 38, 40, 42, 47, 52, 62, 79, 107, 122, 124, 135, 139, 149, 149, 162, 167, 169, 172, 179], "ζ = 1/2": [24, 31, 35, 38, 38, 45, 56, 63, 81, 111, 121, 126, 133, 138, 151, 151, 161, 167, 168, 172, 181]}, "(0, 0, ζ)": {"ζ = 0": [0, 0, 0, 46, 46, 54, 60, 60, 78, 98, 124, 133, 134, 134, 150, 161, 161, 162, 168, 168, 185], "ζ = 1/4*": [12, 12, 19, 46, 46, 53, 59, 59, 75, 99, 125, 131, 134, 134, 152, 161, 161, 161, 169, 169, 185], "ζ = 1/2*": [23, 23, 36, 44, 44, 48, 57, 57, 70, 99, 124, 130, 134, 134, 153, 159, 161, 161, 171, 171, 185], "ζ = 3/4*": [31, 31, 42, 42, 43, 51, 55, 55, 65, 98, 121, 134, 134, 134, 153, 159, 161, 161, 173, 173, 184], "ζ = 1": [36, 36, 39, 39, 41, 54, 54, 58, 61, 97, 119, 134, 134, 135, 152, 158, 161, 161, 174, 174, 184]}}, "density_of_states": {"bin_width_cm-1": 10, "percent_of_modes": [0, 0, 3, 8, 13, 11, 3, 3, 1, 1, 3, 4, 5, 6, 10, 3, 10, 12, 1]}, "mean_frequency_cm-1": 105, "mean_frequency_by_element_cm-1": {"Cd": 94, "In": 116, "Te": 102}, "debye_temperature_of_the_mean_frequency_K": 201, "widest_gap_cm-1": 11, "branch_groups": [{"branches": 9, "range_cm-1": [0, 86], "kinetic_energy_percent": {"Te": 56, "In": 28, "Cd": 16}}, {"branches": 12, "range_cm-1": [97, 185], "kinetic_energy_percent": {"Te": 58, "In": 29, "Cd": 13}}], "zero_point_energy_meV_per_atom": 19.5, "vibrational_free_energy_meV_per_atom": {"50 K": 18, "100 K": 9, "200 K": -22, "298 K": -64, "600 K": -240, "1000 K": -532}, "vibrational_entropy_J_per_K_mol_atoms": {"50 K": 9.9, "100 K": 21.5, "200 K": 36.9, "298 K": 46.4, "600 K": 63.6, "1000 K": 76.3}, "isochoric_heat_capacity_J_per_K_mol_atoms": {"50 K": 13.0, "100 K": 20.1, "200 K": 23.5, "298 K": 24.3, "600 K": 24.8, "1000 K": 24.9}, "isochoric_specific_heat_at_298_K_J_per_g_K": 0.199, "mean_on_site_force_constant_N_per_m": {"Cd": 75, "In": 114, "Te": 98}, "rms_displacement_along_one_axis_at_298_K_Å": {"Cd": 0.144, "In": 0.132, "Te": 0.128}, "rms_displacement_along_one_axis_at_0_K_Å": {"Cd": 0.048, "In": 0.044, "Te": 0.043}, "rms_displacement_by_axis_at_298_K_Å": {"Cd": {"c": 0.148, "perpendicular to c": 0.143}, "In": {"c": 0.127, "perpendicular to c": 0.135}, "Te": {"c": 0.127, "perpendicular to c": 0.128}}}, "measured": ["Measured on CdIn2Te4 (I-42m): highest zone-centre phonon 169 cm⁻¹ (infrared reflectivity)."], "ground_state": {"method": "r²SCAN+rVV10", "program": "dft", "energy_above_hull_meV_per_atom": 0, "magnetic_order": "none"}, "notes_on_the_results": {"notes": ["The zone's boundary is listed only where a wave doubles the cell. The softest mode there has 55% of its kinetic energy on Te, 30% on In and 15% on Cd."]}, "run_times": {"this_property": ["r²SCAN+rVV10 single point (7 atoms, 128 k-points): 17 s on 4 vCPUs (AMD EPYC).", "r²SCAN+rVV10 single point, 50 runs: from 9 s (7 atoms, 128 k-points) to 26 s (14 atoms, 64 k-points) on 16 vCPUs (AMD EPYC), summing to 16 min.", "r²SCAN DFPT permittivity and Born charges with their ground state (7 atoms, 5×5×5 k-mesh, 9×9×9 k-mesh for the density and further k-points of its own for the field's response): 2.1 min on 16 vCPUs (Intel Xeon).", "phonopy, phonon spectrum and thermal properties from given force constants (7 atoms): 3 s on 4 vCPUs (AMD EPYC).", "phonopy, phonon density of states from given force constants (7 atoms): 3 s on 4 vCPUs (AMD EPYC).", "phonopy, phonon dispersion from given force constants (7 atoms): 2 s on 4 vCPUs (AMD EPYC).", "Together these used 4.7 vCPU-hours."]}}